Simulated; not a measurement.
{"film": "amorphous In–Ga–Zn oxide (In:Ga:Zn = 5:1:6)", "defect": "an oxygen vacancy", "method": "Plane-wave PAW DFT in VASP 6.6.1, with the potentials In_d, Ga_d_GW, Zn, O and H, at 450 eV, in a periodic amorphous cell of about 72 metal atoms, made self-consistent at the one k-point (¼, ¼, ¼). Each run begins with a rough one in PBEsol, which in a charged cell gives a BRMIX warning, as it starts from neutral atoms. Every run is a single point at a structure that r²SCAN relaxed in our DFT code, in a cell that a learned potential had quenched. A defect's structure is a minimum from a search about one site. It needn't be the lowest there, nor its charge the stable one. The cell has one defect for about 100 O, and a uniform background cancels any charge. Its O are matched to the perfect film's by the least movement, which also names any vacant site, and a distance from the defect is from the nearest of that site and its H. r²SCAN and LAK are meta-GGAs, and HSE06 is a screened hybrid. A shift is a core electron's binding energy, as XPS sees it, less its element's mean in the perfect cell. An initial-state shift has no hole, and is that of the depth of r²SCAN's 1s level, for the metals too. A shift with the hole comes from the cost in total energy of taking an electron from one atom's O 1s, In 3d, Ga 2p or Zn 2p shell and out of the cell, while the valence electrons relax, without spin, and the atoms and the other core electrons are held. That cost less the 1s level's depth is set against its mean over eight O, or two atoms of that metal, drawn at random from the perfect cell, and the difference is added to the initial-state shift. A defect's cell is aligned with the perfect one on the levels of the half of the atoms that lie furthest from the defect. The atoms described are any hydroxyl's O, the nearest metal to any H on metal and, where electrons are trapped, the nearby metal or pair of metals whose spheres gain most s electrons in r²SCAN. Beside an H, those must also match the metals that hold the electrons in our DFT code. If that leaves no O or no metal, the most changed one is added, which is that within 4 Å whose 1s level the defect moves most, up or down. In, Ga and Zn count as bonded to O within 2.65, 2.35 and 2.5 Å, and to H within 2.45, 2.2 and 2.25, and H to O within 1.3.", "film's_making": "The film is modelled by 7 cubic, periodic and stoichiometric cells of 162 atoms, with no surface and no hydrogen of their own. A learned potential cooled each from a melt, at 10 K/ps from 1,900 to 700 K, at no pressure. 1 more of this film's cells was dropped for beginning to crystallise. r²SCAN relaxed the cells to zero pressure, though a cube keeps a shear stress of about 1 GPa, and aged them: it put a vacancy (neutral, and +2) or a proton at each O, or a hydride beside each metal atom, relaxed, undid that and relaxed again, and kept any form that was over 0.04 eV lower with no O–O or metal–metal bond. A wider search can still find lower ones. A sputtered or ALD film isn't made so, and its structure may differ.", "known_errors": "An initial-state shift can have the wrong sign beside a defect: in our first 450 or so defects, r²SCAN's hole added 0.4 to 1.0 eV at a hydroxyl, and took 0.3 to 1.0 eV from a metal with trapped electrons, 0.2 ± 0.1 from a hydride's metal and 0.1 ± 0.2 from an O beside a vacancy. Beside a charged defect that was alone, with no free carriers, the shifts would be roughly 0.2 eV higher for each positive charge and lower for each negative one, which can be 100% of them, and that isn't added. The few drawn atoms leave the zero of the shifts with a hole unsure by about 0.04 eV, or 8% of a shift of 0.5 eV. In five defects' cells, a cutoff of 600 eV or four k-points moved r²SCAN's shifts by at most 0.01 eV, or 2% of their mean size. Between gases, such shifts were within about 5% of those of PySCF with all electrons, though each metal had only two or three gases. No larger cell was tried, and no second code has repeated a film.", "lab_check": "Against hydroxyls' measured O 1s shifts in eight crystalline hydroxides and oxyhydroxides, r²SCAN's were 14% (0.16 eV) off on average, mostly too small, which passes our bar of 25%. LAK's and HSE06's were 12% off. In amorphous InGaZnO₄, ZnGa₂O₄ and ZnAl₂O₄, seven separations of O 1s from a metal's line, less the same in that metal's own oxide, were 92% (0.23 eV) off in r²SCAN, which misses that bar, though the sources themselves scatter by 0.1 to 0.3 eV. The shifts of metal–metal bonds in GaSe and InSe had the right sign and were 33% too small, but are too few for a test. No shift at a vacancy or a hydride was checked.", "series": "XPS shifts: oxygen vacancies in amorphous In–Ga–Zn oxide (In:Ga:Zn = 5:1:6)", "cell": {"name": "cell 6, site 130", "atoms_with_no_defect": "In30 Ga6 Zn36 O90", "side_Å": 12.75, "film's_density_g/cm³": 6.14}, "charge": "+2", "metals_about_the_vacant_site_in_the_perfect_film": "InZn2", "atoms_within_4_Å_of_the_defect_or_described_below,_by_their_numbers_in_this_cell,_xyz_in_Å": "the vacant site: 0.00 0.00 0.00; In 15: 1.43 -1.27 -1.16; O 126: -0.74 -1.57 -1.80; Zn 68: 0.14 2.60 0.65; O 150: -1.81 -1.99 0.67; Zn 56: -2.37 -0.95 -1.10; Zn 61: 0.47 -1.87 2.02; O 137: 0.89 1.69 2.08; O 146: 1.01 -2.63 0.34; Zn 45: -2.06 -0.64 2.03; O 118: 3.01 -0.29 -0.17; O 78: 1.53 2.67 -0.77; O 95: -2.26 1.30 2.14; O 105: -0.55 -0.76 3.25; Zn 39: 2.30 1.40 -2.08; O 159: 1.74 -0.23 -2.92; Zn 65: -2.86 1.97 0.46; O 149: -1.47 3.20 -0.19; O 101: -3.52 0.23 -0.25; In 7: -0.73 -3.52 -0.48; In 25: -0.60 1.37 3.61", "about_this_form": ["The film doesn't go back once this defect is undone, so its changes include a lasting rearrangement."], "atoms": [{"line": "O 1s of atom 78", "is": "the most changed O within 4 Å", "neighbours_(and_how_many_O_each_metal_has)": "Zn at 1.94 Å (3 O), Zn at 1.98 Å (4 O), Zn at 1.98 Å (4 O), In at 2.16 Å (5 O)", "from_the_defect_Å": 3.17, "in_the_perfect_film": "Zn at 1.96 Å (4 O), Zn at 1.98 Å (4 O), Zn at 2.01 Å (5 O), In at 2.13 Å (5 O)", "moved_from_there_Å": 0.1, "initial-state_shift_in_r²SCAN_eV": 0.51, "of_which_the_change_from_the_perfect_film_eV": 0.39, "shift_with_the_hole_eV": {"r²SCAN": 0.51, "LAK": 0.51, "HSE06": 0.53}}, {"line": "Zn 2p of atom 68", "is": "the most changed metal within 4 Å", "neighbours": "O at 1.86, 1.92, 1.98 and 2.29 Å; nearest metal Zn at 2.70 Å", "from_the_defect_Å": 2.68, "in_the_perfect_film": "O at 1.90, 1.98, 1.99 and 2.00 Å; nearest metal Zn at 2.75 Å", "moved_from_there_Å": 0.81, "initial-state_shift_in_r²SCAN_eV": 0.54, "of_which_the_change_from_the_perfect_film_eV": 0.76, "shift_with_the_hole_eV": {"r²SCAN": 0.45, "LAK": 0.47, "HSE06": 0.46}}], "other_atoms_within_4_Å": {"columns": "the atom (and its neighbours), its distance from the defect in Å, its initial-state shift in r²SCAN, and the change in that from the perfect film, in eV", "rows": ["In 15 (5 O) 2.24 0.01 0.12", "O 126 (In2Zn2, was InZn3) 2.50 0.13 0.20", "O 150 (In2Zn2, was In2Zn3) 2.78 0.07 0.01", "Zn 56 (4 O) 2.78 0.76 0.67", "Zn 61 (4 O, was 5 O) 2.79 0.09 0.00", "O 137 (In2Zn, was In2Zn2) 2.82 -0.25 -0.05", "O 146 (In2Zn, was In3Zn) 2.84 0.04 -0.04", "Zn 45 (4 O) 2.97 0.01 -0.27", "O 118 (In3) 3.02 -0.51 -0.17", "O 95 (In2Zn2) 3.37 0.23 -0.11", "O 105 (InZn3) 3.38 -0.28 -0.06", "Zn 39 (4 O) 3.41 -0.20 -0.16", "O 159 (In2Zn2) 3.41 -0.09 -0.14", "Zn 65 (4 O) 3.50 0.10 0.14", "O 149 (In2Zn2) 3.53 0.35 0.31", "O 101 (Zn4) 3.54 0.05 -0.02", "In 7 (6 O) 3.63 -0.07 0.04", "In 25 (6 O) 3.90 -0.69 -0.30"]}, "initial-state_shifts_in_r²SCAN_of_the_cell's_89_O": {"mean_change_from_the_perfect_film_of_the_11_within_4_Å_eV": 0.03, "greatest_eV": {"here": 0.89, "at_the_same_sites_in_the_perfect_film": 0.93}, "number_over_+0.8_eV": {"here": 1, "at_the_same_sites_in_the_perfect_film": 1}}, "rough_addition_to_the_shifts_beside_the_defect_if_it_were_alone,_with_no_background_or_free_carriers,_as_a_point_charge_in_the_film's_calculated_static_permittivity_eV": 0.39, "mean_seconds_for_one_hole_on_16_vCPUs,_with_the_last_two_starting_from_r²SCAN's_orbitals": {"the start in PBEsol": 333, "r²SCAN": 562, "LAK": 692, "HSE06": 3072}, "run_times": ["r²SCAN ground state, with core levels and field gradients, in VASP, 2 runs (161 to 162 atoms): 634 to 655 s each on 16 vCPUs (AMD EPYC, Intel Xeon).", "single points with a core hole in r²SCAN, then LAK, then HSE06, in VASP, 2 runs (161 atoms): 3,611 to 5,710 s each on 16 vCPUs (AMD EPYC).", "LAK ground state, with core levels and field gradients, in VASP (161 atoms): 901 s on 16 vCPUs (AMD EPYC).", "HSE06 ground state, with core levels and field gradients, in VASP (161 atoms): 2,124 s on 16 vCPUs (Intel Xeon)."]}